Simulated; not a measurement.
{"step": "BN* → B* + N*", "face": "Ru(0001)", "about": "Part of a survey of atoms and small clusters of C, B, Si and P, some with N or O, which a precursor or co-reactant might leave in the thermal atomic layer deposition of Ru on itself. The slab was cut from the crystal at rev-vdW-DF2's lattice (a = 2.711, c = 4.276 Å), and is 6.4 Å thick, with its lowest 50% of atoms held. In rev-vdW-DF2's tests of this slab with Cl, CO and an adatom, a finer k-mesh than the energies' moved an energy of adsorption by up to 0.01 eV (0.5%), a wider cell (where the site was the same) by 0.01 eV (0.6%), and more held layers by 0.07 eV (3.3%), where the percentages are of those energies' mean size.", "method": "Plane-wave PAW DFT in our DFT code. rev-vdW-DF2 made the structures and vibrations, from starts that learned potentials proposed, and r²SCAN+rVV10, optB88-vdW and RPBE are single points on those structures. optB88-vdW is close kin to rev-vdW-DF2, so their agreement shows little, and RPBE has no dispersion, so it binds large fragments too weakly. A star marks what is adsorbed. Each fragment is alone in its cell on a clean face, where a film that grows is crowded and rough. Energies are electronic, with no zero-point energy unless they say so. The slab is Ru64, with its lowest 32 atoms held, in a cell of 1.02 nm² by 20 Å, with a dipole correction. Its k-mesh is 2×2 shifted for structures and 3×3 shifted for energies, which are extrapolated from a Gaussian smearing of 0.2 eV. Each energy had a search for lower electronic states. rev-vdW-DF2's also tested for a magnet, and the other methods have spin only where it found one. Wavenumbers are with the slab held still, so by the reduced mass the stretch of a bond to one of its atoms is too low, by up to about half where that atom is much the lighter. Reactants and products are each at their lowest found, and apart, from runs that aren't among those timed here. Atoms count as bonded within 1.22 times the sum of their covalent radii plus 0.1 Å, and hollows of different stacking aren't told apart.", "search": "The learned potential PET-MAD began 18 scans and 40 guesses with the bonds half made, and refined the lowest, which it also tried at 24 other places. Another learned potential climbed from 32 copies of the lowest tops. DFT tried 1 of the lowest paths, and a lower one may exist. Moves between sites and conformers are taken to be faster than the step. One calculator jumped between all these structures, which is the likely cause of any warning on its trajectory's energy.", "known_errors": ["Against 15 barriers of small molecules on Ru, Rh, Ir and NiAl, derived from measurements (three are those of functionals that match molecular beams, one of them RPBE), the mean absolute error was 0.41 eV (46% of the mean size) in rev-vdW-DF2, 0.50 (55%) in r²SCAN+rVV10, 0.35 (39%) in optB88-vdW and 0.16 (18%) in RPBE. On average rev-vdW-DF2 put the 7 from the gas 0.56 eV (77%) too low, the 5 splittings on the surface 0.29 eV (31%) too low and the 3 recombinations 0.28 eV (22%) too high. In rev-vdW-DF2, 29 differences between them of over 0.2 eV (0.87 on average) were 58% off, and 86% had the right sign. So rev-vdW-DF2 missed our pass mark (0.2 eV and 25%, with differences under 50% off and 85% right in sign). RPBE met it. Trends between faces are barely tested. No measured case had a halogen, a precursor or a large ligand, or was on Mo or a silicide.", "No measured case had B, Si, P, a bare cluster or a C–C scission, and the error in an energy of formation grows with each atom.", "A random 162 steps were searched again on PET-MAD alone, about three times as hard and from another seed. In rev-vdW-DF2 its top was over 0.1 eV lower (about 14% of a typical barrier) in 24, and that much higher in 11. Only 10 of the lower ones were converged saddles that lead to the products, and those were at most 0.5 eV lower.", "As a test of the program alone, VASP made r²SCAN+rVV10 single points on the same structures for 1099 steps of smaller fragments without spin. Its barriers differed from our DFT code's by a mean 0.004 eV (0.6% of their mean size), and by at most 0.03."], "outcome": "The top is a saddle that was converged on DFT's forces, with a negative curvature along its mode. DFT relaxations from its two sides gave the structures before and after it. Those could stop at 0.05 eV/Å, so either may be a shelf and no true minimum.", "top_above_the_reactants_eV": {"rev-vdW-DF2": 1.05, "r²SCAN+rVV10": 1.06, "optB88-vdW": 1.08, "RPBE": 1.08, "range": "0.03 eV, 3% of their mean size (0.03 eV without RPBE)"}, "reaction_energy_eV": {"rev-vdW-DF2": -0.36, "r²SCAN+rVV10": -0.49, "optB88-vdW": -0.34, "RPBE": -0.3, "range": "0.19 eV, 51% of their mean size (0.15 eV without RPBE)", "signs": "agree"}, "rates": {"about": "By transition-state theory, at kT/h over the highest in free energy of the top and the two sides, with no tunnelling, diffusion or count of equivalent paths. Where two fragments meet, a constant is per site, and is to be multiplied by both coverages. The adsorbate's atoms vibrate harmonically on a rigid slab, with imaginary modes and those under 50 cm⁻¹ raised to that, which understates the entropy of what is loosely bound.", "°C": [200, 300, 400], "forward": {"rev-vdW-DF2_zero_point_change_to_the_top_eV": -0.04, "rev-vdW-DF2_prefactor_over_the_top_at_300_°C_per_s": "5.7e+12", "log10_rate_constant_per_s": {"rev-vdW-DF2": [1.9, 3.9, 5.2], "r²SCAN+rVV10": [1.9, 3.8, 5.2], "optB88-vdW": [1.7, 3.7, 5.0], "RPBE": [1.6, 3.6, 5.0], "range": [0.3, 0.3, 0.2], "range_without_RPBE": [0.2, 0.2, 0.2]}}, "backward": {"rev-vdW-DF2_zero_point_change_to_the_top_eV": -0.03, "rev-vdW-DF2_prefactor_over_the_top_at_300_°C_per_s": "9.3e+12", "log10_rate_constant_per_s": {"rev-vdW-DF2": [-1.8, 0.8, 2.7], "r²SCAN+rVV10": [-3.2, -0.3, 1.7], "optB88-vdW": [-1.8, 0.8, 2.6], "RPBE": [-1.5, 1.1, 2.9], "range": [1.7, 1.4, 1.2], "range_without_RPBE": [1.4, 1.1, 1.0]}}}, "in_rev-vdW-DF2": {"apart": {"BN*": "B to 3 Ru; N to 3 Ru", "B*": "B to 3 Ru", "N*": "N to 3 Ru"}, "along_the_path": {"before": {"eV_against_the_top_on_the_structures_mesh": -1.07, "parting_B1–N2_Å": 1.41, "bonded": "B to 3 Ru; N to 3 Ru"}, "top": {"eV_against_the_top_on_the_structures_mesh": 0.0, "parting_B1–N2_Å": 2.05, "bonded": "B to 3 Ru; N to 3 Ru"}, "after": {"eV_against_the_top_on_the_structures_mesh": -1.07, "parting_B1–N2_Å": 3.0, "bonded": "B to 3 Ru; N to 3 Ru"}}, "at_the_top": {"bonds_to_the_slab_Å": {"B1–Ru(s)": [1.95, 1.98, 2.6], "N2–Ru(s)": [1.94, 1.94, 2.01]}, "bader_charge_e": -0.68, "bader_charges_e": {"B1": 0.21, "N2": -0.89}, "work_function_eV": {"clean": 5.3, "with_it": 5.38}, "d_band_centre_of_the_bonded_atoms_when_clean_eV": -1.46, "largest_move_of_a_slab_atom_Å": 0.14, "wavenumbers_cm-1": "380i 359 415 487 539 567", "structure_Å": "B1 0.00 0.00 1.38; N2 0.61 1.94 1.16; Ru(s) 0.60 -1.31 0.07; Ru(s) -0.90 1.19 0.08; Ru(s) 1.98 1.08 0.10; Ru(s) 0.56 3.55 0.09"}}, "run_times": ["a search for a fragment's poses with the learned potential PET-MAD (66 atoms): 74 s on 16 vCPUs (AMD EPYC).", "a search for a step's saddles with the learned potential PET-MAD (66 atoms): 297 s on 16 vCPUs (Intel Xeon).", "rev-vdW-DF2 search for a saddle and its ends in our DFT code, with the learned potential PET-MAD choosing the steps (66 atoms): 758 s on 16 vCPUs (Intel Xeon).", "rev-vdW-DF2 relaxation of a slab in our DFT code (64 atoms): 29 s on 16 vCPUs (AMD EPYC).", "rev-vdW-DF2 single point on a slab in our DFT code, with a search for lower electronic states, 3 runs (64 to 66 atoms): 18 to 251 s each on 16 vCPUs (AMD EPYC).", "r²SCAN+rVV10 single point on a slab in our DFT code, with a search for lower electronic states, 2 runs (64 to 66 atoms): 89 to 154 s each on 16 vCPUs (AMD EPYC).", "optB88-vdW single point on a slab in our DFT code, with a search for lower electronic states, 2 runs (64 to 66 atoms): 27 to 37 s each on 16 vCPUs (AMD EPYC).", "RPBE single point on a slab in our DFT code, with a search for lower electronic states, 2 runs (64 to 66 atoms): 27 to 99 s each on 16 vCPUs (AMD EPYC, Intel Xeon).", "searches for saddles and their ends with a learned potential, and not DFT (66 atoms): 12 s on one shared H100.", "rev-vdW-DF2 force constants of an adsorbate by finite differences in our DFT code (66 atoms): 170 s on 16 vCPUs (Intel Xeon)."]}